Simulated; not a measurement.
{"formula": "SrPd3Cu2", "space_group": "P6/mmm", "property": "plasma frequency and Fermi velocity", "method": {"name": "r²SCAN", "program": "The DFT code and BoltzTraP2 26.3.1", "known_error": "In our tests on 28 metals, its plasma frequencies missed the measured ones by 13% in the median and were mostly too high, most of all in the magnets Fe and FeSn, at 1.7 and 2.6 times the measured."}, "notes": ["BoltzTraP2 interpolated the bands from 1037 irreducible k-points. The sums over the Fermi surface are at 300 K, without spin–orbit coupling. The plasma frequency is Drude's, unscreened. All electrons are taken to have one mean free path λ, which isn't calculated. Correlations that make electrons heavier are left out."], "values": {"plasma_frequency_eV": 4.01, "rms_fermi_velocity_1e5_m_per_s": 5.61, "resistivity_times_mean_free_path_1e-16_ohm_m2": 18.2, "lowest_plasma_frequency_eV": 3.71, "highest_plasma_frequency_eV": 4.55, "resistivity_times_mean_free_path_along_best_axis_1e-16_ohm_m2": 17.4, "resistivity_times_mean_free_path_along_worst_axis_1e-16_ohm_m2": 18.6}, "structure": {"cell": {"a": 5.452, "c": 4.063}, "sites": [["Sr", "1a", 0, 0, 0], ["Pd", "3g", 0.5, 0, 0.5], ["Cu", "2c", "1/3", "2/3", 0]], "relaxed_in": "r²SCAN", "starting_structure": "a calculated one from the Open Quantum Materials Database"}, "ground_state": {"method": "r²SCAN", "program": "dft", "energy_above_hull_meV_per_atom": 2, "magnetic_order": "none"}, "notes_on_the_results": {"notes": ["The plasma frequency is 3.71 eV in the ab plane and 4.55 along c, with a root mean square of 4.01. On their own k-mesh, these sums have 0.34 states per eV and atom at the Fermi level.", "The resistivity times λ is 18.6 × 10⁻¹⁶ Ω m² in the ab plane and 17.4 along c, with a harmonic mean of 18.2."]}, "run_times": {"this_property": ["r²SCAN single point with band energies, 5 runs (6 atoms, 490 k-points): from 13 s (bands at 84 k-points) to 22 s (bands at 320 k-points) on 4 vCPUs (AMD EPYC), summing to 89 s.", "r²SCAN single point with band energies, 2 runs (6 atoms, 490 k-points): 8 s (bands at 396 k-points) and 18 s (bands at 1,037 k-points) on 16 vCPUs (AMD EPYC).", "BoltzTraP2, band interpolation and Boltzmann transport, 4 runs (6 atoms): from 7 s (6 bands, 171 irreducible k-points) to 15 s (6 bands, 1,037 irreducible k-points) on 4 vCPUs (Intel Xeon), summing to 39 s.", "Together these used 15 vCPU-minutes."]}}